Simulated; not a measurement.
{"formula": "Sc2IrO6", "space_group": "P4_2/mnm", "property": "infrared spectrum", "method": {"name": "r²SCAN, from the harmonic vibrations at Γ and the Born charges, with those charges from Berry phases, and with the electronic permittivity in HSE06", "program": "dft", "known_error": "In our tests of r²SCAN on 200 measured infrared and Raman lines of 41 crystals, half of the frequencies were within 1.6% and nine in ten within 7%, soft ones worst, but no intensity was compared with a measurement; none of those tests was on a magnet."}, "notes": ["In our tests HSE06's electronic permittivity was 5% below the measured one in MnO, and 7 to 25% below PBEsol+U's in four oxides.", "By symmetry, the optical modes are 4A1g + 2B1g + 4B2g + 6Eg, seen in Raman spectra alone; 4A2u + 8Eu, seen in infrared spectra alone; and A1u + 2A2g + 5B1u + B2u, seen in neither.", "Only a few kinds of bond are examined in naming a mode's motion, so it may also stretch others.", "The magnetic order has less symmetry than the atoms, and the modes are averaged over its domains, so any splitting that it causes is left out.", "The lines are at their harmonic, transverse frequencies. Stability away from Γ wasn't calculated. Intensities are areas, averaged over directions and for a mole of the formula as it's written. A relative one has the largest as 100, and is null where symmetry forbids the line. Brackets give the direction of the field that is absorbed. Only the main shares of the kinetic energy are given.", "The remaining notes are on the crystal's structure and ground state.", "The ground state's band edges weren't searched for again with spin–orbit coupling, so its gap with that may be too wide. The ground state's two gaps alone don't show whether spin–orbit coupling has inverted the bands.", "The magnetic orders were compared without spin–orbit coupling, which is strong on Ir, and can change which is lowest.", "r²SCAN can choose the wrong magnetic order, or give one to a crystal that really has none."], "caution": "Some of these results are doubtful; see the notes after them.", "values": {"infrared_active_lines": 12, "strongest_line_cm-1": 552, "its_intensity_km_per_mol": 4264, "total_intensity_km_per_mol": 15542, "highest_polar_longitudinal_frequency_cm-1": 780, "lines": [{"frequency_cm-1": 100, "symmetry": "Eu (⊥ c)", "relative_intensity": 0, "raman_active": false, "kinetic_energy": "Ir 71%, Sc 17%"}, {"frequency_cm-1": 105, "symmetry": "B1g", "relative_intensity": null, "raman_active": true, "kinetic_energy": "O 100%"}, {"frequency_cm-1": 138, "symmetry": "Eg", "relative_intensity": null, "raman_active": true, "kinetic_energy": "Sc 85%, O 15%"}, {"frequency_cm-1": 152, "symmetry": "B1u", "relative_intensity": null, "raman_active": false, "kinetic_energy": "Ir 65%, Sc 26%"}, {"frequency_cm-1": 161, "symmetry": "A2g", "relative_intensity": null, "raman_active": false, "kinetic_energy": "O 100%"}, {"frequency_cm-1": 204, "symmetry": "Eu (⊥ c)", "relative_intensity": 30, "raman_active": false, "kinetic_energy": "Sc 61%, O 32%"}, {"frequency_cm-1": 232, "symmetry": "Eg", "relative_intensity": null, "raman_active": true, "kinetic_energy": "O 52%, Sc 48%"}, {"frequency_cm-1": 233, "symmetry": "B1u", "relative_intensity": null, "raman_active": false, "kinetic_energy": "Sc 62%, Ir 22%, O 17%"}, {"frequency_cm-1": 269, "symmetry": "Eg", "relative_intensity": null, "raman_active": true, "kinetic_energy": "O 51%, Sc 49%"}, {"frequency_cm-1": 271, "symmetry": "A1u", "relative_intensity": null, "raman_active": false, "kinetic_energy": "O 100%"}, {"frequency_cm-1": 280, "symmetry": "Eu (⊥ c)", "relative_intensity": 20, "raman_active": false, "kinetic_energy": "Sc 67%, O 23%"}, {"frequency_cm-1": 289, "symmetry": "A2u (∥ c)", "relative_intensity": 38, "raman_active": false, "kinetic_energy": "Sc 75%, Ir 17%"}, {"frequency_cm-1": 312, "symmetry": "A1g", "relative_intensity": null, "raman_active": true, "kinetic_energy": "Sc 96%"}, {"frequency_cm-1": 318, "symmetry": "Eu (⊥ c)", "relative_intensity": 38, "raman_active": false, "kinetic_energy": "O 67%, Ir 30%"}, {"frequency_cm-1": 327, "symmetry": "B2u", "relative_intensity": null, "raman_active": false, "kinetic_energy": "O 100%"}, {"frequency_cm-1": 345, "symmetry": "B2g", "relative_intensity": null, "raman_active": true, "kinetic_energy": "Sc 79%, O 21%"}, {"frequency_cm-1": 348, "symmetry": "Eu (⊥ c)", "relative_intensity": 1, "raman_active": false, "kinetic_energy": "O 63%, Sc 19%, Ir 18%"}, {"frequency_cm-1": 364, "symmetry": "B1g", "relative_intensity": null, "raman_active": true, "kinetic_energy": "O 100%"}, {"frequency_cm-1": 382, "symmetry": "A2u (∥ c)", "relative_intensity": 65, "raman_active": false, "kinetic_energy": "O 72%, Ir 28%"}, {"frequency_cm-1": 386, "symmetry": "A2g", "relative_intensity": null, "raman_active": false, "kinetic_energy": "O 100%"}, {"frequency_cm-1": 392, "symmetry": "Eg", "relative_intensity": null, "raman_active": true, "kinetic_energy": "O 85%"}, {"frequency_cm-1": 412, "symmetry": "Eg", "relative_intensity": null, "raman_active": true, "kinetic_energy": "O 97%"}, {"frequency_cm-1": 427, "symmetry": "B1u", "relative_intensity": null, "raman_active": false, "kinetic_energy": "O 90%"}, {"frequency_cm-1": 432, "symmetry": "Eu (⊥ c)", "relative_intensity": 20, "raman_active": false, "kinetic_energy": "O 94%"}, {"frequency_cm-1": 495, "symmetry": "A1g", "relative_intensity": null, "raman_active": true, "kinetic_energy": "O 98%"}, {"frequency_cm-1": 497, "symmetry": "A2u (∥ c)", "relative_intensity": 11, "raman_active": false, "kinetic_energy": "O 97%"}, {"frequency_cm-1": 520, "symmetry": "B1u", "relative_intensity": null, "raman_active": false, "kinetic_energy": "O 95%"}, {"frequency_cm-1": 534, "symmetry": "Eu (⊥ c)", "relative_intensity": 31, "raman_active": false, "kinetic_energy": "O 95%", "motion": "stretches Ir–O"}, {"frequency_cm-1": 552, "symmetry": "Eu (⊥ c)", "relative_intensity": 100, "raman_active": false, "kinetic_energy": "O 89%", "motion": "stretches Ir–O"}, {"frequency_cm-1": 559, "symmetry": "B2g", "relative_intensity": null, "raman_active": true, "kinetic_energy": "O 94%"}, {"frequency_cm-1": 582, "symmetry": "Eg", "relative_intensity": null, "raman_active": true, "kinetic_energy": "O 99%", "motion": "stretches Ir–O"}, {"frequency_cm-1": 605, "symmetry": "A1g", "relative_intensity": null, "raman_active": true, "kinetic_energy": "O 97%", "motion": "stretches Ir–O"}, {"frequency_cm-1": 631, "symmetry": "B2g", "relative_intensity": null, "raman_active": true, "kinetic_energy": "O 85%"}, {"frequency_cm-1": 677, "symmetry": "A2u (∥ c)", "relative_intensity": 10, "raman_active": false, "kinetic_energy": "O 98%", "motion": "stretches Ir–O"}, {"frequency_cm-1": 743, "symmetry": "B1u", "relative_intensity": null, "raman_active": false, "kinetic_energy": "O 89%", "motion": "stretches Ir–O"}, {"frequency_cm-1": 772, "symmetry": "A1g", "relative_intensity": null, "raman_active": true, "kinetic_energy": "O 100%", "motion": "stretches Ir–O"}, {"frequency_cm-1": 783, "symmetry": "B2g", "relative_intensity": null, "raman_active": true, "kinetic_energy": "O 99%", "motion": "stretches Ir–O"}]}, "structure": {"cell": {"a": 4.741, "c": 9.351}, "sites": [["Sc", "4e", 0, 0, 0.3332], ["Ir", "2a", 0, 0, 0], ["O", "4f", 0.2887, 0.2887, 0], ["O", "8j", 0.3097, 0.3097, 0.3467]], "relaxed_in": "r²SCAN", "starting_structure": "a calculated one from the Alexandria database"}, "ground_state": {"method": "r²SCAN", "program": "dft", "energy_above_hull_meV_per_atom": 47, "magnetic_order": "antiferromagnetic"}, "notes_on_the_results": {"notes": ["The Born charges, as means over directions and each element's atoms, are 4.92 for Sc, 7.12 for Ir and −2.83 for O. A line's dipole needn't follow from the mean Born charges, since their principal values run from 3.86 to 5.63 for Sc and from −5.24 to −1.17 for O.", "Spin–orbit coupling may invert the bands, and these values, which leave it out, could then be far off.", "The remaining notes are on the crystal's structure and ground state.", "Without a U, the gap in r²SCAN of a compound with moments on an open d shell can be several times too narrow."]}, "run_times": {"this_property": ["r²SCAN finite-difference Γ-point phonons with their ground state (36 atoms, 96 k-points, spin-polarised): 24 min on 16 vCPUs (Intel Xeon).", "r²SCAN single point with Berry-phase polarisation, 25 runs (36 atoms, 144 k-points, spin-polarised): 35 s to 2.4 min each on 16 vCPUs, summing to 33 min.", "HSE06 single point (36 atoms, 24 k-points, spin-polarised): 54 s on 16 vCPUs (AMD EPYC).", "HSE06 DFPT permittivity and Born charges with their ground state (36 atoms, 24 k-points, further k-points of its own for the field's response, spin-polarised): 11 min on 32 vCPUs (AMD EPYC).", "Together these used 21 vCPU-hours."]}}